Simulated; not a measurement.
{"formula": "Ca3Y2UAs6", "space_group": "C2/m", "property": "electric field gradients and quadrupole couplings", "method": {"name": "r²SCAN+rVV10", "program": "dft", "known_error": "In our tests on 74 crystals, 83 quadrupole couplings of various elements lay typically 10% from the measured ones, and within 25% four times in five, though small ones can be far off."}, "notes": ["The gradients are for atoms at rest. Vzz is the tensor's principal value of largest size. A coupling is the size of eQVzz/h, for the isotope's tabulated quadrupole moment Q (Stone, IAEA, INDC(NDS)-0833, 2021). A site's number counts its element's sites in the structure's order.", "Spin–orbit coupling is left out, which can move the gradients at and beside U. In our tests it moved some heavy elements' by next to nothing, and Bi's in Bi₂Se₃ by over half.", "The remaining notes are on the crystal's structure and ground state.", "With spin–orbit coupling a gap in r²SCAN+rVV10 is usually too narrow, so it needn't be nearer the real one than the gap without."], "caution": "The crystal's structure or ground state is in some doubt; see the notes after the results.", "structure": {"cell": {"a": 7.149, "b": 12.373, "c": 7.213, "beta": 109.28}, "sites": [["Ca", "2a", 0, 0, 0], ["Ca", "4g", 0, 0.3298, 0], ["Y", "4h", 0, 0.1662, 0.5], ["U", "2d", 0, 0.5, 0.5], ["As", "4i", 0.2596, 0, 0.731], ["As", "8j", 0.2368, 0.3404, 0.7325]], "relaxed_in": "r²SCAN+rVV10", "starting_structure": "a calculated one from the Alexandria database"}, "values": {"sites": {"Ca1": {"Vzz_1e21_V_per_m2": 1.38, "asymmetry": 0.66, "isotope": "43Ca", "quadrupole_coupling_size_MHz": 1.36, "highest_NQR_line_MHz": 0.278}, "Ca2": {"Vzz_1e21_V_per_m2": -0.77, "asymmetry": 0.02, "isotope": "43Ca", "quadrupole_coupling_size_MHz": 0.758, "highest_NQR_line_MHz": 0.162}, "Y": {"Vzz_1e21_V_per_m2": 1.06, "asymmetry": 0.01}, "U": {"Vzz_1e21_V_per_m2": null}, "As1": {"Vzz_1e21_V_per_m2": -1.25, "asymmetry": 0.8, "Vzz_axis": "at 15° to its shortest bond (to U)", "isotope": "75As", "quadrupole_coupling_size_MHz": 9.4, "highest_NQR_line_MHz": 5.18}, "As2": {"Vzz_1e21_V_per_m2": -1.14, "asymmetry": 0.73, "Vzz_axis": "at 17° to its shortest bond (to U)", "isotope": "75As", "quadrupole_coupling_size_MHz": 8.54, "highest_NQR_line_MHz": 4.63}}}, "ground_state": {"method": "r²SCAN+rVV10", "program": "dft", "energy_above_hull_meV_per_atom": 29, "magnetic_order": "none"}, "notes_on_the_results": {"notes": ["In 10²¹ V/m², Vzz comes out as −1.93 (asymmetry 0.36) at U. That isn't given as a value, since the f shell may be partly filled, and this calculation can't be relied on for which of its orbitals are filled.", "By Löwdin's projections, As1's p orbital along the axis of Vzz holds 1.29 electrons, and the two across it 1.34 each on average; As2's p orbital along the axis of Vzz holds 1.29 electrons, and the two across it 1.34 each on average. These counts move charge from anions to cations, so they compare only between sites with like neighbours, and to about 0.03 electron. In our tests an imbalance of under 0.2 electron followed the gradient poorly.", "The remaining notes are on the crystal's structure and ground state.", "At its size, the gap in r²SCAN+rVV10 is typically 20 to 40% too narrow, by our tests, and can be under half the real one."]}, "run_times": {"this_property": ["r²SCAN+rVV10 single point with electric field gradients (12 atoms, 135 k-points): 21 s on 16 vCPUs (Intel Xeon).", "r²SCAN+rVV10 single point (12 atoms, 135 k-points): 30 s on 16 vCPUs (Intel Xeon).", "Together these used 14 vCPU-minutes."]}}